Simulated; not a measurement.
{"formula": "Ba8Rh2Au3", "space_group": "C2/m", "property": "plasma frequency and Fermi velocity", "method": {"name": "r²SCAN", "program": "The DFT code and BoltzTraP2 26.3.1", "known_error": "In our tests on 28 metals, its plasma frequencies missed the measured ones by 13% in the median and were mostly too high, most of all in the magnets Fe and FeSn, at 1.7 and 2.6 times the measured."}, "notes": ["BoltzTraP2 interpolated the bands from 281 irreducible k-points. The sums over the Fermi surface are at 300 K, without spin–orbit coupling. The plasma frequency is Drude's, unscreened. All electrons are taken to have one mean free path λ, which isn't calculated. Correlations that make electrons heavier are left out.", "These are the figures of the magnetic order that is given, and can change much with that order."], "caution": "The crystal's structure or ground state is in some doubt; see the notes after the results.", "structure": {"cell": {"a": 16.061, "b": 9.229, "c": 7.892, "beta": 108.74}, "sites": [["Ba", "4i", 0.127, 0, 0.7372], ["Ba", "4i", 0.366, 0, 0.2773], ["Ba", "8j", 0.1367, 0.2433, 0.271], ["Rh", "4i", 0.2523, 0, 0.5005], ["Au", "2a", 0, 0, 0], ["Au", "4h", 0, 0.2505, 0.5]], "relaxed_in": "r²SCAN", "starting_structure": "a calculated one from the Alexandria database"}, "values": {"plasma_frequency_eV": 1.83, "rms_fermi_velocity_1e5_m_per_s": 3.06, "resistivity_times_mean_free_path_1e-16_ohm_m2": 48.5, "lowest_plasma_frequency_eV": 1.6, "highest_plasma_frequency_eV": 1.97, "resistivity_times_mean_free_path_along_best_axis_1e-16_ohm_m2": 41.9, "resistivity_times_mean_free_path_along_worst_axis_1e-16_ohm_m2": 61.8, "spin_polarisation_of_current_percent": -2}, "ground_state": {"method": "r²SCAN", "program": "dft", "energy_above_hull_meV_per_atom": 29, "magnetic_order": "ferromagnetic", "kind_of_order_is_decided_in_this_method": false}, "notes_on_the_results": {"notes": ["The plasma frequency is 1.97 eV at 5° from a, 1.91 along b and 1.60 at 5° from the normal to the ab plane, with a root mean square of 1.83.", "The resistivity times λ is 41.9 × 10⁻¹⁶ Ω m² at 6° from a, 45.7 along b and 61.8 at 6° from the normal to the ab plane, with a harmonic mean of 48.5.", "The mean plasma frequency is 1.28 eV for the majority spin and 1.31 eV for the minority spin, which add in squares. In these sums the two spins have 0.30 and 0.29 states per eV and atom, with root-mean-square velocities of 2.99 and 3.13 × 10⁵ m/s. With one relaxation time, the current's spin polarisation is 2%, in favour of the minority spin.", "The remaining notes are on the crystal's structure and ground state.", "The magnetic order is undecided, since no order with opposed spins was tried. DFT often gives a metal weak moments that the real one lacks, so this one's may not be real."]}, "run_times": {"this_property": ["r²SCAN single point with band energies, 5 runs (13 atoms, 189 k-points, spin-polarised): from 84 s (bands at 320 k-points) to 2.8 min (bands at 42 k-points) on 16 vCPUs, summing to 9.6 min.", "BoltzTraP2, band interpolation and Boltzmann transport, 3 runs (13 atoms): from 2 s (14 bands, 42 irreducible k-points) to 3 s (15 bands, 281 irreducible k-points) on 4 vCPUs (AMD EPYC), summing to 7 s.", "Together these used 2.6 vCPU-hours."]}}